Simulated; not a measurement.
{"formula": "Na2YbP2O7", "space_group": "P-1", "property": "Bader charges", "method": {"name": "r²SCAN, with Bader's analysis of the density", "program": "our DFT code", "known_error": "In our tests on over 100 crystals, our DFT code's and VASP's mean charges of an element differed by 0.01 e in the median, and by about 0.3 e at most, in perchlorates, where our DFT code's match a calculation with all the electrons."}, "notes": ["A Bader charge is not an oxidation state: in a salt it's usually smaller, and in an alloy it also counts how the atoms share the space.", "Our own script averages the atoms' charges, and gives any maximum of the density on a bond between two like atoms of a non-metal or metalloid to those atoms.", "The values leave out spin–orbit coupling.", "The remaining notes are on the crystal's structure and ground state.", "r²SCAN binds trivalent Yb too weakly, by about 0.6 eV for each Yb atom beyond its usual error, and divalent YbCl₂ by 0.4, in our tests against measurement.", "r²SCAN puts ytterbium's filled 4f states too high, so the real gap may be much wider than r²SCAN's."], "values": {"mean_charges_e": {"Na": 0.9, "Yb": 1.71, "P": 3.85, "O": -1.6}, "mean_basin_volumes_Å3": {"Na": 8.9, "Yb": 15.5, "P": 2.9, "O": 17.0}}, "structure": {"cell": {"a": 5.414, "b": 7.139, "c": 8.858, "alpha": 68.79, "beta": 89.29, "gamma": 88.83}, "sites": [["Na", "2i", 0.2311, 0.202, 0.0193], ["Na", "2i", 0.2639, 0.126, 0.4475], ["Yb", "2i", 0.263, 0.7391, 0.2847], ["P", "2i", 0.2111, 0.576, 0.6917], ["P", "2i", 0.2524, 0.8871, 0.8262], ["O", "2i", 0.0423, 0.0007, 0.7156], ["O", "2i", 0.0637, 0.4374, 0.3362], ["O", "2i", 0.2192, 0.8755, 0], ["O", "2i", 0.2297, 0.6529, 0.8437], ["O", "2i", 0.3389, 0.7313, 0.5481], ["O", "2i", 0.3397, 0.3717, 0.7551], ["O", "2i", 0.4916, 0.0468, 0.2412]], "relaxed_in": "r²SCAN", "starting_structure": "a guess, made by putting other elements into another crystal's structure, and relaxing or resizing it with learned potentials"}, "ground_state": {"method": "r²SCAN", "program": "our DFT code", "energy_above_hull_meV_per_atom": 56, "magnetic_order": "none"}, "notes_on_the_results": {"notes": ["The remaining notes are on the crystal's structure and ground state.", "Spin–orbit coupling takes the ground state's density of states at the Fermi level from 0.00 to 1.27 per eV per atom."]}, "run_times": {"this_property": ["Our DFT code, r²SCAN single point with Bader charges (24 atoms, 300 k-points): 65 s on 16 vCPUs (Intel Xeon)."]}}